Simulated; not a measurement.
{"formula": "La4YAs5", "space_group": "I4/m", "property": "relaxed structure and formation energy", "method": {"name": "r²SCAN+rVV10", "program": "dft"}, "notes": ["A learned potential took the relaxation's first steps, and DFT finished it. No distortion of lower symmetry was looked for, except any that an order of spins or orbitals brings, so the crystal may be unstable against one.", "The hull is built from a list of measured and predicted phases of these elements, in the same method. Most of those were relaxed by a learned potential and then loosely by DFT, which in a few left the potential's cell as it was.", "In our tests the cohesive energies of 22 transition metals missed by 0.4 eV per atom on average, and a compound carries its elements' errors in proportion.", "A label such as As1 counts that element's sites, in the structure's order.", "Our list of phases has no other structure of this formula, so none was compared."], "caution": "Some of these results are doubtful; see the notes after them.", "structure": {"cell": {"a": 9.648, "c": 6.114}, "sites": [["La", "8h", 0.2008, 0.4017, 0], ["Y", "2a", 0, 0, 0], ["As", "2b", 0, 0, 0.5], ["As", "8h", 0.0975, 0.7072, 0]], "relaxed_in": "r²SCAN+rVV10", "before_relaxation": {"source": "a calculated one from the Alexandria database", "space_group": "I4/m", "cell": {"a": 9.673, "c": 6.128}, "sites": [["La", "8h", 0.2007, 0.4016, 0], ["Y", "2a", 0, 0, 0], ["As", "2b", 0, 0, 0.5], ["As", "8h", 0.0978, 0.7066, 0]]}}, "values": {"formation_energy_eV_per_atom": -1.816, "energy_above_hull_meV_per_atom": 18, "cohesive_energy_eV_per_atom": 5.47, "band_gap_eV": 0.0, "states_at_fermi_level_per_eV_per_atom": 0.03, "unenhanced_sommerfeld_coefficient_mJ_per_K2_per_mol_of_atoms": 0.08, "density_g_per_cm3": 5.95, "volume_Å3_per_atom": 28.46, "magnetic_order": "none", "dimensions_of_bonding": 3, "is_polar": false, "nearest_neighbours_Å": {"Y–As": 2.98, "La–As": 3.04}, "neighbours": {"La": "6 As at 3.04 to 3.11 Å [LaAs₆ octahedron]", "Y": "6 As (4 at 2.98 and 2 at 3.06 Å) [YAs₆ octahedron]", "As1": "4 La at 3.04 Å and 2 Y at 3.06 Å", "As2": "1 Y at 2.98 Å and 5 La (3 at 3.06, 1 at 3.07 and 1 at 3.11 Å)"}, "lowest_mixture_of_other_formulas": [{"formula": "LaAs", "space_group": "Fm-3m", "share_of_atoms": 0.8, "formation_energy_eV_per_atom": -1.834, "structure_is_from": "the Materials Project"}, {"formula": "YAs", "space_group": "Fm-3m", "share_of_atoms": 0.2, "formation_energy_eV_per_atom": -1.831, "structure_is_from": "the Materials Project"}], "energy_above_that_mixture_meV_per_atom": 18}, "notes_on_the_results": {"notes": ["The states at the Fermi level are averaged over about 0.1 eV. Its bands overlap so little that this average may be what gives it most of them, so they and the Sommerfeld coefficient are only rough.", "Through its 6 As, La shares edges with 9 La and 3 Y, and corners with 5 La (La–As–La 177 to 180°) and 1 Y. Through its 6 As, Y shares edges with 12 La, and corners with 4 La and 2 Y (Y–As–Y 180°).", "The formation energy is relative to double hcp La, hcp Y (ferromagnetic in r²SCAN+rVV10, unlike the real metal; the moments lower that metal by about 40 meV per Y atom) and grey As.", "The relaxed crystal is itself among the listed phases, one from Alexandria.", "No lower state came from starting with parallel spins.", "It has no gap, as the valence and conduction bands overlap, by at least 0.06 eV.", "Its bands, in r²SCAN+rVV10, touch or overlap only slightly, and that functional can close a real gap."], "on_the_method": {"known_error": "On compounds with a large volume per atom in our tests, it missed measured formation enthalpies by 0.06 eV per atom and volumes by 1.7% on average. Its competing phases and elements may have used any of our builds. Put on one zero, their energies agreed within 0.13 meV per atom in nine of ten, but about one magnetic run in fifty ended in another state."}}, "run_times": {"relaxation_and_ground_state": ["The learned potential PET-MAD, first guess at the structure, which DFT may not use (10 atoms): 12 s on 4 vCPUs (AMD EPYC).", "r²SCAN+rVV10 single point, 4 runs (10 atoms): from 12 s (32 k-points, spin-polarised) to 18 s (108 k-points, spin-polarised, light settings) on 4 vCPUs (AMD EPYC), summing to 59 s.", "r²SCAN+rVV10 single point (10 atoms, 320 k-points): 9 s on 16 vCPUs (AMD EPYC).", "r²SCAN+rVV10 relaxation (10 atoms, 160 k-points, 4 steps): 12 s on 16 vCPUs (AMD EPYC).", "r²SCAN+rVV10 single point with band energies, 2 runs (10 atoms, 160 k-points): 18 s (bands at 112 k-points) and 22 s (bands at 390 k-points) on 16 vCPUs (AMD EPYC).", "r²SCAN+rVV10 single point with band energies (10 atoms, 160 k-points, bands at 11 k-points): 13 s on 4 vCPUs (AMD EPYC).", "Together these used 22 vCPU-minutes."]}}